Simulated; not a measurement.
{"formula": "Ca2PdPt3Zn4", "space_group": "P-4m2", "property": "orbital make-up of the electronic states", "method": {"name": "r²SCAN, with Löwdin's projections of the states", "program": "our DFT code", "known_error": "In our tests on 61 crystals, our DFT code and VASP agreed within 0.05 eV on a centre and 1 point on a share nine times in ten, but another choice of orbitals often changes a share by 10 to 60% of itself, and typically moves a centre by 0.1 eV, or by 0.3 for an early metal's d and 0.7 for a metal's p."}, "notes": ["Our DFT code projects the states on free atoms' orbitals, made orthogonal by Löwdin's method, and our own script averages over energy, so counts and shares are approximate.", "A shell's centre is the mean energy of the middle 80% of its filled states, over all its element's atoms, and its marks are the means around their 10% and 90% points. Its count includes its share of the bonds, so a formally empty shell has one too.", "In our tests against measurement (in arXiv:1505.05245 and arXiv:2007.11150), r²SCAN put the d states of Zn and Cd 1.6 to 3.2 eV too high.", "Energies are from the Fermi level, and states are counted down to −12 eV, or −17 for Zn 3d. A shell may have gaps between its marks, so its centre is a mean and needn't be a level. Weight in a distant band can pull a mark far out, and the centre too.", "Densities of states are of both spins, and are converged to about 5%, except beside narrow peaks and in dips. Those at the Fermi level are averaged over about 0.1 eV, so beside a steep edge they take in its tail.", "The empty d shell of Ca is projected on for the shares, and not for the counts.", "The d shell of Ca is wide enough to take in part of the neighbours' states, so its weight at the Fermi level can be too high.", "These states are calculated without spin–orbit coupling, which would split Pt 5d."], "caution": "Some of these results are doubtful; see the notes after them.", "values": {"filled_shells": {"Pd 4d": {"electrons_per_atom": 9.6, "centre_eV": -2.99, "lower_mark_eV": -4.9, "upper_mark_eV": -1.8}, "Pt 5d": {"electrons_per_atom": 9.4, "centre_eV": -3.16, "lower_mark_eV": -5.1, "upper_mark_eV": -2.0}, "Zn 3d": {"electrons_per_atom": 10.0, "centre_eV": -7.28, "lower_mark_eV": -7.6, "upper_mark_eV": -6.6}}, "states_at_the_fermi_level_per_eV_per_atom": 0.32, "mean_states_per_eV_per_atom_in_ranges_from_the_fermi_level": {"−1.5 to 0 eV": 0.31, "−0.3 to 0 eV": 0.26, "0 to 0.3 eV": 0.32, "0 to 1.5 eV": 0.41}, "shares_at_the_fermi_level_percent": {"Ca 3d": 16, "Pt 5d": 14, "Pd 4d": 4, "Zn 3d": 1, "the rest": 65}, "states_at_the_fermi_level_per_eV_per_atom_of_its_element": {"Ca 3d": 0.26, "Pd 4d": 0.13, "Pt 5d": 0.15, "Zn 3d": 0.009}}, "structure": {"cell": {"a": 4.161, "c": 10.625}, "sites": [["Ca", "2g", 0, 0.5, 0.2455], ["Pd", "1a", 0, 0, 0], ["Pt", "1b", 0.5, 0.5, 0], ["Pt", "2g", 0, 0.5, 0.637], ["Zn", "1c", 0.5, 0.5, 0.5], ["Zn", "1d", 0, 0, 0.5], ["Zn", "2g", 0, 0.5, 0.8681]], "relaxed_in": "r²SCAN", "starting_structure": "a calculated one from the Alexandria database"}, "ground_state": {"method": "r²SCAN", "program": "our DFT code", "energy_above_hull_meV_per_atom": 35, "magnetic_order": "none"}, "notes_on_the_results": {"notes": ["Within 1.5 eV of the Fermi level the density of states, per eV and atom and averaged over about 0.1 eV, is highest (0.59) at the lower end of that range. Within 1.5 eV of the Fermi level it is lowest (0.21) at −0.35 eV.", "The rest of the states lies in shells that aren't named, such as most elements' outer s, or in no orbital, as between the atoms. At the Fermi level it is so large that the named shells are a poor description. Most metals' empty p shells aren't projected on, so their neighbours' counts and shares take in part of that weight."]}, "run_times": {"this_property": ["Our DFT code, r²SCAN single point with density of states, 2 runs (10 atoms, 324 k-points, 1,792-point k-mesh for the density of states): 32 to 45 s each on 16 vCPUs.", "Of these, the runs added for the analysis of the shells (methods run: r²SCAN) used 8.5 vCPU-minutes.", "Of these, the runs added for the analysis of the Fermi level (methods run: r²SCAN) used 12 vCPU-minutes.", "A calculation may also rest on runs that weren't added for it."]}}